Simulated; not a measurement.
{"formula": "Ba3AuGa", "space_group": "C2/m", "property": "electric field gradients and quadrupole couplings", "method": {"name": "r²SCAN", "program": "dft", "known_error": "These runs use the DFT code's usual PAW data, as the ground state did."}, "notes": ["The gradients are for atoms at rest. Vzz is the tensor's principal value of largest size. A coupling is the size of eQVzz/h, for the isotope's tabulated quadrupole moment Q (Stone, IAEA, INDC(NDS)-0833, 2021). A site's number counts its element's sites in the structure's order.", "Spin–orbit coupling is left out, which can move the gradients at and beside Au. In our tests it moved some heavy elements' by next to nothing, and Bi's in Bi₂Se₃ by over half.", "The gradients are those of the magnetic state, whose order, uneven filling of the orbitals or slight distortion can give a site a gradient or an asymmetry that the structure's symmetry forbids. Where it makes a site's atoms differ, the largest is given. An NQR line leaves out the hyperfine field of that order, which would split it."], "caution": "Some of these results are doubtful; see the notes after them.", "values": {"sites": {"Ba1": {"Vzz_1e21_V_per_m2": 1.33, "asymmetry": 0.29, "isotope": "137Ba", "quadrupole_coupling_size_MHz": 7.59, "highest_NQR_line_MHz": 3.85}, "Ba2": {"Vzz_1e21_V_per_m2": -3.89, "asymmetry": 0.9, "isotope": "137Ba", "quadrupole_coupling_size_MHz": 22.2, "highest_NQR_line_MHz": 12.5}, "Ba3": {"Vzz_1e21_V_per_m2": -5.34, "asymmetry": 0.1, "isotope": "137Ba", "quadrupole_coupling_size_MHz": 30.5, "highest_NQR_line_MHz": 15.3}, "Au": {"Vzz_1e21_V_per_m2": -12.6, "asymmetry": 0.88, "Vzz_axis": "along a", "isotope": "197Au", "quadrupole_coupling_size_MHz": 167, "highest_NQR_line_MHz": 93.6}, "Ga": {"Vzz_1e21_V_per_m2": -4.6, "asymmetry": 0.22, "isotope": "69Ga", "quadrupole_coupling_size_MHz": 19.0, "highest_NQR_line_MHz": 9.59}}}, "structure": {"cell": {"a": 19.775, "b": 4.348, "c": 10.096, "beta": 100.38}, "sites": [["Ba", "4i", 0.0597, 0, 0.3604], ["Ba", "4i", 0.2153, 0, 0.6927], ["Ba", "4i", 0.4012, 0, 0.0483], ["Au", "4i", 0.427, 0, 0.3872], ["Ga", "4i", 0.2291, 0, 0.0439]], "relaxed_in": "r²SCAN", "starting_structure": "a calculated one from the Alexandria database"}, "ground_state": {"method": "r²SCAN", "program": "dft", "energy_above_hull_meV_per_atom": 60, "magnetic_order": "ferromagnetic", "kind_of_order_is_decided_in_this_method": false}, "notes_on_the_results": {"notes": ["The gradient at Au is less sure than the known error says. Those of linear gold(I) were 11 to 38% too small, and those of square-planar gold(III) up to 1.9 mm/s off, most of all where the measured one is near zero.", "At Ba1, Ba2, Ba3 and Ga, a coarser mesh of k-points may change the gradient by up to a quarter, or by 0.04 × 10²¹ V/m² where it is small.", "Where the asymmetry is near 1, Vzz's sign and axis say little.", "The remaining notes are on the crystal's structure and ground state.", "The magnetic order is undecided, since a rougher run with opposed spins, which are slight within the atomic spheres, ended near or below parallel spins and wasn't followed up. DFT often gives a metal weak moments that the real one lacks, so this one's may not be real."]}, "run_times": {"this_property": ["r²SCAN single point with electric field gradients (10 atoms, 1,120 k-points, spin-polarised): 11 min on 16 vCPUs (Intel Xeon).", "r²SCAN single point with electric field gradients on a coarser k-mesh as a check (10 atoms, 540 k-points, spin-polarised): 3.3 min on 16 vCPUs (Intel Xeon).", "Together these used 3.9 vCPU-hours."]}}